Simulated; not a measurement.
{"formula": "UNi4P2", "space_group": "P4_2/mnm", "property": "altermagnetism and spin splitting", "method": {"name": "r²SCAN", "program": "The DFT code and BoltzTraP2 26.3.1", "known_error": "Its classing of a given order agreed with a second analysis for all 137 antiferromagnets in our tests, and r²SCAN overstated the largest splitting by 40% in the one metal that we set against photoemission (Yang et al., arXiv:2405.12575)."}, "notes": ["These values belong to the calculated collinear order, which may well not be the real one, and another order would have others.", "The remaining notes are on the crystal's structure and ground state.", "A partly filled 5f shell has several states in r²SCAN, and a calculation can end in one that is up to 0.1 eV per atom above the lowest, with another gap and another ranking of the magnetic orders. In our tests, r²SCAN's volumes for metals with moments on uranium ran from 4% too small to 7% too large.", "The moments on uranium are the spins alone, without the orbital moment, which opposes the spin and is usually as large or larger. The real moments on uranium, and their order, may be quite different, and in many such metals they vanish.", "DFT can miss strong correlation in the 5f bands of uranium, so the real states at the Fermi level may be quite different.", "r²SCAN can give a metal moments that are too large, or that the real one lacks, and can choose the wrong order."], "structure": {"cell": {"a": 7.042, "c": 3.628}, "sites": [["U", "2a", 0, 0, 0], ["Ni", "8i", 0.1603, 0.588, 0], ["P", "4f", 0.2799, 0.2799, 0]], "relaxed_in": "r²SCAN", "starting_structure": "a calculated one from the Materials Project"}, "values": {"is_altermagnet": true, "largest_spin_moment_within_a_sphere_μB": 1.8, "wave_type": "d", "mean_splitting_in_the_top_1_eV_of_filled_states_eV": 0.033, "mean_splitting_in_the_bottom_1_eV_of_empty_states_eV": 0.04, "largest_splitting_in_those_filled_states_eV": 0.379, "largest_spin_polarisation_of_a_current_percent": 23, "is_clearly_below_other_sorts_of_order": null, "best_other_order_less_best_altermagnet_meV_per_magnetic_atom": 12}, "ground_state": {"method": "r²SCAN", "program": "dft", "energy_above_hull_meV_per_atom": 0, "magnetic_order": "antiferromagnetic"}, "notes_on_the_results": {"notes": ["In the calculated order, spins are parallel out to 3.63 Å, and opposed in all of the U–U pairs at 5.30 Å and in none at 7.04 Å. The real crystal's pattern can be another.", "It is an altermagnet, of d-wave type. No translation or inversion takes one spin's atoms to the other's, but a fourfold screw rotation does. So the two spins' bands are split, with a sign that changes across two surfaces through Γ. Of the orders that were searched, the best that isn't an altermagnet lies 12 meV per U higher. That compares the best order of each sort on the structure and k-points of the search's rougher runs, and so leaves out what each gains by relaxing. An order that alternates from cell to cell is no altermagnet. For each of the 5 distinct ways to double the cell, the one that is most like this order was also run, with no atom moved from this order's own relaxed structure. The lowest of those, which alternates across the (110) planes, lies 12 meV per U higher. The energy that is given for the best other order counts the lowest of the doubled cells too.", "The splittings leave out spin–orbit coupling, and are between each band and the same band of the other spin at its k-point. A mean splitting is over a mesh of 1,009 k-points that is skewed to keep off the planes where symmetry allows no splitting. The largest splitting found in the top 1 eV of the filled states is 0.38 eV, between −0.12 and +0.26 eV from the Fermi level, at a point near k = (0.35, 0.32, 0.31). Bands are paired in order of energy, which understates a splitting where they cross. By BoltzTraP2, at 300 K and with one relaxation time for both spins, a current is polarised by up to 23%, one way along [1 1 0] and the other way along [1 −1 0]. Here k is in the reciprocal axes of the conventional cell."]}, "run_times": {"this_property": ["r²SCAN single point with band energies, 2 runs (14 atoms, 450 k-points, bands at 252 k-points, spin-polarised): 1.7 to 1.9 min each on 16 vCPUs (AMD EPYC).", "BoltzTraP2, band interpolation and Boltzmann transport for one spin (14 atoms, 10 bands, 205 irreducible k-points): 3 s on 16 vCPUs (Intel Xeon).", "r²SCAN single point, 6 runs (spin-polarised): from 58 s (14 atoms, 320 k-points) to 3.4 min (28 atoms, 160 k-points) on 16 vCPUs (AMD EPYC), summing to 11 min.", "Together these used 4.0 vCPU-hours."]}}